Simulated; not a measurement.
{"series": "Core levels of the products of the adsorption of TiCl4 on the close-packed faces of bare metals", "what_changes": "the metal", "about": "These values are gathered from the members' own records, and the series may have further members that aren't given here. A pair of members is compared in the methods that have both. The methods disagree on it if two put it in opposite orders, each by more than any stated margin, and it's otherwise too close to tell if one is within that margin. Signs are counted likewise. A percentage is null where the mean size is within the margin. Agreement between methods doesn't show that they're right.", "quantities": [{"quantity": "Ti 2p3/2 binding energy from the Fermi level, in eV", "methods_and_checks": ["Plane-wave PAW DFT in VASP 6.6.1, as the difference of total energies with and without a core hole, corrected on a surface for the hole's periodic images. Each functional takes the same structure, which r²SCAN+rVV10 in our DFT code relaxed, mostly from a learned potential's proposal. Each element's binding energies are tied to one measured line, so the functionals' agreement on their size shows little, and it's their changes between members that test them. The runs have a frozen core, and on our test molecules r²SCAN's 2p shifts of Al, Si, P and S were on average 6 to 7% larger than all-electron PySCF's, by up to 0.6 eV, and some metals' were off by as large a share or more. A small shift whose initial- and final-state parts nearly cancel can be off by a larger one. A member with unlike atoms of an element gives the sort that its note names. Unless the quantity names an element, that atom can be of another element from one member to the next, as the one that binds comes first. Outside metals each face has its own zero, its vacuum level, so a change of binding energy between faces includes that of their potentials, and spectra wouldn't show it as it stands. Members can differ in their site and coverage, and their own records have the known errors."], "members": [{"member": "bare Mo(110)", "note": "2p3/2 of Ti in Cl2Ti, bonded to 2 Cl, and to 4 Mo of the surface; its own record has a doubt; its sort is unchecked against measurements. The runs have no spin, and for such a Ti cases with and without spin compare poorly.", "RPBE": 454.15, "PBEsol": 454.15}, {"member": "bare W(110)", "note": "2p3/2 of Ti in Cl2Ti, bonded to 2 Cl, and to 4 W of the surface; its own record has a doubt; its sort is unchecked against measurements. The runs have no spin, and for such a Ti cases with and without spin compare poorly.", "RPBE": 454.12, "PBEsol": 454.12}]}, {"quantity": "shift from free TiCl4's Ti bonded to 4 Cl, in eV", "methods_and_checks": ["Plane-wave PAW DFT in VASP 6.6.1, as the difference of total energies with and without a core hole, corrected on a surface for the hole's periodic images. Each functional takes the same structure, which r²SCAN+rVV10 in our DFT code relaxed, mostly from a learned potential's proposal. Each element's binding energies are tied to one measured line, so the functionals' agreement on their size shows little, and it's their changes between members that test them. The runs have a frozen core, and on our test molecules r²SCAN's 2p shifts of Al, Si, P and S were on average 6 to 7% larger than all-electron PySCF's, by up to 0.6 eV, and some metals' were off by as large a share or more. A small shift whose initial- and final-state parts nearly cancel can be off by a larger one. A member with unlike atoms of an element gives the sort that its note names. Unless the quantity names an element, that atom can be of another element from one member to the next, as the one that binds comes first. Outside metals each face has its own zero, its vacuum level, so a change of binding energy between faces includes that of their potentials, and spectra wouldn't show it as it stands. Members can differ in their site and coverage, and their own records have the known errors."], "members": [{"member": "bare Mo(110)", "note": "2p3/2 of Ti in Cl2Ti, bonded to 2 Cl, and to 4 Mo of the surface; counted from free TiCl4's Ti bonded to 4 Cl; its own record has a doubt; its sort is unchecked against measurements. The runs have no spin, and for such a Ti cases with and without spin compare poorly.", "RPBE": -6.0, "PBEsol": -5.66}, {"member": "bare W(110)", "note": "2p3/2 of Ti in Cl2Ti, bonded to 2 Cl, and to 4 W of the surface; counted from free TiCl4's Ti bonded to 4 Cl; its own record has a doubt; its sort is unchecked against measurements. The runs have no spin, and for such a Ti cases with and without spin compare poorly.", "RPBE": -5.79, "PBEsol": -5.52}]}, {"quantity": "Cl 2p3/2 binding energy from the Fermi level, in eV", "methods_and_checks": ["Plane-wave PAW DFT in VASP 6.6.1, as the difference of total energies with and without a core hole, corrected on a surface for the hole's periodic images. Each functional takes the same structure, which r²SCAN+rVV10 in our DFT code relaxed, mostly from a learned potential's proposal. Each element's binding energies are tied to one measured line, so the functionals' agreement on their size shows little, and it's their changes between members that test them. The runs have a frozen core, and on our test molecules r²SCAN's 2p shifts of Al, Si, P and S were on average 6 to 7% larger than all-electron PySCF's, by up to 0.6 eV, and some metals' were off by as large a share or more. A small shift whose initial- and final-state parts nearly cancel can be off by a larger one. A member with unlike atoms of an element gives the sort that its note names. Unless the quantity names an element, that atom can be of another element from one member to the next, as the one that binds comes first. Outside metals each face has its own zero, its vacuum level, so a change of binding energy between faces includes that of their potentials, and spectra wouldn't show it as it stands. Members can differ in their site and coverage, and their own records have the known errors."], "members": [{"member": "bare Mo(110)", "note": "2p3/2 of Cl, bonded to 3 Mo of the surface; its sort is unchecked against measurements", "r²SCAN": 199.48, "RPBE": 199.49, "PBEsol": 199.52}, {"member": "bare W(110)", "note": "2p3/2 of Cl, bonded to 3 W of the surface; its sort is unchecked against measurements", "r²SCAN": 199.62, "RPBE": 199.64, "PBEsol": 199.67}], "agreement": {"margin": 0.1, "all methods": {"on_each_member's_sign": {"agree": 2, "disagree": 0}, "on_each_pair's_order": {"agree": 1, "disagree": 0}}, "RPBE against r²SCAN": {"on_each_member's_sign": {"agree": 2, "disagree": 0}, "on_each_pair's_order": {"agree": 1, "disagree": 0}, "mean_difference": 0.015, "mean_absolute_difference_as_percent_of_the_mean_size": 0.0, "mean_absolute_difference_in_changes_between_members_as_percent_of_their_mean_size": 7.1}, "PBEsol against r²SCAN": {"on_each_member's_sign": {"agree": 2, "disagree": 0}, "on_each_pair's_order": {"agree": 1, "disagree": 0}, "mean_difference": 0.045, "mean_absolute_difference_as_percent_of_the_mean_size": 0.0, "mean_absolute_difference_in_changes_between_members_as_percent_of_their_mean_size": 7.1}}}, {"quantity": "shift from free TiCl4's Cl bonded to Ti, in eV", "methods_and_checks": ["Plane-wave PAW DFT in VASP 6.6.1, as the difference of total energies with and without a core hole, corrected on a surface for the hole's periodic images. Each functional takes the same structure, which r²SCAN+rVV10 in our DFT code relaxed, mostly from a learned potential's proposal. Each element's binding energies are tied to one measured line, so the functionals' agreement on their size shows little, and it's their changes between members that test them. The runs have a frozen core, and on our test molecules r²SCAN's 2p shifts of Al, Si, P and S were on average 6 to 7% larger than all-electron PySCF's, by up to 0.6 eV, and some metals' were off by as large a share or more. A small shift whose initial- and final-state parts nearly cancel can be off by a larger one. A member with unlike atoms of an element gives the sort that its note names. Unless the quantity names an element, that atom can be of another element from one member to the next, as the one that binds comes first. Outside metals each face has its own zero, its vacuum level, so a change of binding energy between faces includes that of their potentials, and spectra wouldn't show it as it stands. Members can differ in their site and coverage, and their own records have the known errors."], "members": [{"member": "bare Mo(110)", "note": "2p3/2 of Cl, bonded to 3 Mo of the surface; counted from free TiCl4's Cl bonded to Ti; its sort is unchecked against measurements", "r²SCAN": -1.91, "RPBE": -1.98, "PBEsol": -1.77}, {"member": "bare W(110)", "note": "2p3/2 of Cl, bonded to 3 W of the surface; counted from free TiCl4's Cl bonded to Ti; its sort is unchecked against measurements", "r²SCAN": -1.49, "RPBE": -1.59, "PBEsol": -1.45}], "agreement": {"margin": 0.1, "all methods": {"on_each_member's_sign": {"agree": 2, "disagree": 0}, "on_each_pair's_order": {"agree": 1, "disagree": 0}}, "RPBE against r²SCAN": {"on_each_member's_sign": {"agree": 2, "disagree": 0}, "on_each_pair's_order": {"agree": 1, "disagree": 0}, "mean_difference": -0.085, "mean_absolute_difference_as_percent_of_the_mean_size": 5.0, "mean_absolute_difference_in_changes_between_members_as_percent_of_their_mean_size": 7.1}, "PBEsol against r²SCAN": {"on_each_member's_sign": {"agree": 2, "disagree": 0}, "on_each_pair's_order": {"agree": 1, "disagree": 0}, "mean_difference": 0.09, "mean_absolute_difference_as_percent_of_the_mean_size": 5.3, "mean_absolute_difference_in_changes_between_members_as_percent_of_their_mean_size": 23.8}}}, {"quantity": "shift from the substrate's own line, of a surface atom that the species has changed, in eV", "methods_and_checks": ["Plane-wave PAW DFT in VASP 6.6.1, as the difference of total energies with and without a core hole, corrected on a surface for the hole's periodic images. Each functional takes the same structure, which r²SCAN+rVV10 in our DFT code relaxed, mostly from a learned potential's proposal. Each element's binding energies are tied to one measured line, so the functionals' agreement on their size shows little, and it's their changes between members that test them. The runs have a frozen core, and on our test molecules r²SCAN's 2p shifts of Al, Si, P and S were on average 6 to 7% larger than all-electron PySCF's, by up to 0.6 eV, and some metals' were off by as large a share or more. A small shift whose initial- and final-state parts nearly cancel can be off by a larger one. A member with unlike atoms of an element gives the sort that its note names. Unless the quantity names an element, that atom can be of another element from one member to the next, as the one that binds comes first. Outside metals each face has its own zero, its vacuum level, so a change of binding energy between faces includes that of their potentials, and spectra wouldn't show it as it stands. Members can differ in their site and coverage, and their own records have the known errors."], "members": [{"member": "bare Mo(110)", "note": "3d5/2 of surface Mo bonded to 10 Mo, and to Cl of the species; its sort is unchecked against measurements", "r²SCAN": -0.17, "RPBE": -0.18, "PBEsol": -0.17}, {"member": "bare W(110)", "note": "4f7/2 of surface W bonded to 10 W, and to Cl of the species; its sort is unchecked against measurements", "r²SCAN": -0.19, "RPBE": -0.18, "PBEsol": -0.16}], "agreement": {"margin": 0.1, "all methods": {"on_each_member's_sign": {"agree": 2, "disagree": 0}, "on_each_pair's_order": {"agree": 0, "disagree": 0, "too_close_to_tell": 1}}, "RPBE against r²SCAN": {"on_each_member's_sign": {"agree": 2, "disagree": 0}, "on_each_pair's_order": {"agree": 0, "disagree": 0, "too_close_to_tell": 1}, "mean_difference": 0.0, "mean_absolute_difference_as_percent_of_the_mean_size": 5.6, "mean_absolute_difference_in_changes_between_members_as_percent_of_their_mean_size": null}, "PBEsol against r²SCAN": {"on_each_member's_sign": {"agree": 2, "disagree": 0}, "on_each_pair's_order": {"agree": 0, "disagree": 0, "too_close_to_tell": 1}, "mean_difference": 0.015, "mean_absolute_difference_as_percent_of_the_mean_size": 8.3, "mean_absolute_difference_in_changes_between_members_as_percent_of_their_mean_size": null}}}]}